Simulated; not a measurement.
{"property": "capture of carriers at a defect's level", "host": "monoclinic ZrO₂", "formula": "ZrO2", "space_group": "P2_1/c", "defect": "Pb on a site of Zr", "symbol": "Pb_Zr", "level": "(0/-1)", "series": ["Capture at the levels of Pb_Zr in monoclinic ZrO₂", "Capture at the (0/-1) level of Pb_Zr in monoclinic ZrO₂, alone and with a neighbouring defect", "Capture at the (0/-1) level of defects on a site of Zr in monoclinic ZrO₂", "Capture at the (0/-1) level of Pb on a cation's site, in several hosts"], "method": "Every value is calculated by DFT, and not measured, in our plane-wave PAW DFT code. Each is under its method's name: the screened hybrid HSE06; DD-r²SCAN, which is r²SCAN with a share of 1/ε∞ = 0.206 of unscreened exact exchange; the middle-range hybrid HISS; or plain r²SCAN, whose gap is too narrow. The cell has 144 sites, on r²SCAN's lattice, with one mean-value k-point and smooth cutoffs centred on 510 eV (HSE06 and HISS) and 540 eV (DD-r²SCAN and r²SCAN). Each charge's start came from a search of many sites, shapes and spins in r²SCAN and HSE06. HSE06 relaxed those starts. To find two states that a downhill path joins, one charge's structure is then given the other charge and relaxed. Each method relaxed both states at those spins, and followed each along the line through the minima, with closed shells kept unpolarised. Lower electronic states were searched for at both minima's structures, and not at the other points. The points take a looser SCF tolerance than the default, which moved a test's energy by under 0.2 meV. Where the carrier leaves its orbital on the defect, the difference of the two curves is extended as a straight line. Levels have Kumagai and Oba's correction (Phys. Rev. B 89, 195205), and count from that method's own band edges. The ions beyond the cell are added, as a second vibration that a point charge displaces, to the relaxation energies, Huang–Rhys factors, light, barriers and cross-sections. Cross-sections follow Alkauskas, Yan and Van de Walle (Phys. Rev. B 90, 075202), on each method's anharmonic curves. All take HSE06's electron–phonon coupling with the bands within 26 meV of the edge, uncorrected for the cell's charge, and a point charge's Sommerfeld factor at HSE06's harmonic mean mass. That analysis is by our own code. There is no spin–orbit coupling, dispersion term, vibrational entropy or narrowing of the gap by vibrations.", "lab_check": {"result": "This kind missed most of the marks that were set before it was compared with measurements. Only its levels passed. The figures are HSE06's, mostly for Si, Ge and GaN, and no gate oxide or silicon nitride was checked.", "levels": "Passed in HSE06 and DD-r²SCAN, and missed in the other two. 55 of 57 were found, and missed by 0.13 eV on average (10% of the gap), and by up to 0.67. DD-r²SCAN's missed by 0.13, HISS's by 0.18 and r²SCAN's by 0.28. Differences within a host missed by 0.14 eV, which is 90% of their mean size, though those over 0.2 eV had the right sign in 93% of pairs. The only three in oxides (Ga₂O₃ and ZnO) were all about 0.4 eV too shallow (34 to 71% of their depth). HSE06's gaps of GaN and AlN are 8% too narrow, and the other hybrids' 5 to 16% too wide. Oxides' gaps may be further off.", "relaxation_energies": "Missed. 20 were too large by 0.17 eV on average (53% of the measured mean), as an offset and not a factor, and the other hybrids' were larger still. In GaN about 0.07 eV of that comes from how the measured ones are defined. Changes within a host were good to 28%, and those over 0.1 eV had the right sign in 96% of pairs. Ten phonon energies were 37% too low, largely as they leave out the ions beyond the cell.", "light": "Missed. All 16 energies were too low, by 0.45 eV on average (17%; DD-r²SCAN's missed by 12% and HISS's by 11%) and by up to 1.3 in ZnO, though changes over 0.2 eV within a host all had the right sign. Ten widths in GaN were within 11% on average, but their order was unreliable.", "cross_sections": "Missed badly. 30 of 44 got a value. The 16 that release under three times their relaxation energy were off by a median factor of 10, and by up to 10⁵. The other 14 were off by a median factor of about 6,000, and by up to 10¹⁰ or more, nearly all too low, as were all 7 at attractive centres.", "barriers": "Missed. The cross-sections' own had a value for only 11, which missed by 0.02 eV on average, or as much as their size. Of the 16 classical barriers on the curves, 8 were under 0.1 eV, and the rest were 0.12 to 2.3 eV. So a high barrier or a small cross-section here doesn't show that the real capture is slow."}, "known_error": "A random sample, of 69 levels of 25 defects, was repeated in HSE06 in a cell about twice as large, at one k-point. In gaps over 2 eV the levels moved by 0.3% of the gap on average, the relaxation energies by 1.5% of their mean and the barriers by 5% of theirs. In narrower gaps those were 1.3%, 7% and 27%, the last mostly in a few cases. Cross-sections typically moved under twofold, but at worst by over 10⁵ (in Ge). By the later, fuller set of those repeats, about one in nine distances between the minima, and one in seven Huang–Rhys factors, moved by 10% or more. Searching 26 crossings in all coordinates changed their barriers by about 20% of their mean, and lowered 5 by over 0.1 eV. In a small cell, VASP's HSE06 repeated 172 sums of the two relaxation energies to 0.3% of their mean in the wider gaps, and to 0.5% in the narrower. In one more it ended in another electronic state, and was 55% higher. A barrier that rests on an extended curve is rough. Searching 47 defects again, with three times the random moves, found a state that was over 0.1 eV lower at 5 of their 154 stable charges (3%), all in oxides.", "definitions": "Q is the mass-weighted distance along the straight line from the higher charge's minimum (x = 0) to the lower's (x = 1). A charge's relaxation energy is its energy at the other's structure above its own minimum. Its phonon energy is from the cell's curvature along Q about that minimum, and its Huang–Rhys factor counts the phonons in its relaxation. A barrier on the curves is the least classical energy at which the two states meet, with the carrier at its band's edge. Tunnelling or a crossing off the line can make a real activation energy far lower, and a repulsive centre's field adds to it. Marcus's is (released − λ)²/4λ, for the mean relaxation energy λ, where the two are within twofold. A capture is inverted if it releases more than the final charge's relaxation energy. Light's energies are vertical ones, between the level and that band's edge. They're given where they lie in the gap and both charges keep the carrier on the defect, and don't show that it glows. A width is at half height, for a Gaussian. It takes one vibration along the line for all those in the cell, and so is narrower than they would give wherever soft and stiff ones both take part. A cross-section is for direct capture by many phonons alone, into one final structure, and is the coefficient over √(3kT/m), with the density-of-states mass. It leaves out capture through excited or hydrogen-like states, other vibrations, Auger capture and light, so a real one can be far larger. The carrier is taken to be in its band, though many oxides trap holes by themselves. A host's atom between the sites, with an empty site beside it, has sometimes just swung aside by about 1 Å, with its bonds whole. A small v is a vacancy.", "notes_with_values_in_HSE06_unless_they_name_another_method": ["In this host HSE06 traps a hole with no defect, about 0.18 eV from its band's edge. So a defect binds one only by as much as its level is deeper than that.", "Some of these results are doubtful; see the notes after them."], "band_gap_eV": {"HSE06": 5.29, "DD-r²SCAN": 6.01, "HISS": 6.14, "r²SCAN": 4.15}, "level_above_valence_band_eV": {"HSE06": 3.23, "DD-r²SCAN": 3.63, "HISS": 3.89, "r²SCAN": 2.48}, "distance_between_the_minima_u½Å": {"HSE06": 1.69, "DD-r²SCAN": 1.72, "HISS": 1.75, "r²SCAN": 1.64}, "longest_move_of_an_atom_Å": {"HSE06": 0.16, "DD-r²SCAN": 0.16, "HISS": 0.17, "r²SCAN": 0.14}, "part_of_each_relaxation_energy_from_ions_beyond_the_cell_eV": 0.27, "states": [{"charge": 0, "net_spin_μB": 0, "structure_in_HSE06": "One Pb lies on a 7-fold site of Zr, with 7 O at 2.11 to 2.38 Å.", "relaxation_energy_eV": {"HSE06": 1.13, "DD-r²SCAN": 1.18, "HISS": 1.27, "r²SCAN": 1.01}, "phonon_energy_meV": {"HSE06": 54, "DD-r²SCAN": 54, "HISS": 56, "r²SCAN": 51}, "Huang_Rhys_factor": {"HSE06": 19.0, "DD-r²SCAN": 20.0, "HISS": 21.0, "r²SCAN": 18.0}}, {"charge": -1, "net_spin_μB": 1, "structure_in_HSE06": "One Pb lies on a 7-fold site of Zr, with 7 O at 2.17 to 2.48 Å.", "relaxation_energy_eV": {"HSE06": 1.14, "DD-r²SCAN": 1.19, "HISS": 1.29, "r²SCAN": 1.01}, "phonon_energy_meV": {"HSE06": 49, "DD-r²SCAN": 50, "HISS": 51, "r²SCAN": 47}, "Huang_Rhys_factor": {"HSE06": 21.0, "DD-r²SCAN": 22.0, "HISS": 23.0, "r²SCAN": 19.0}}], "electron_capture": {"reaction": "Pb_Zr(0) + e⁻ → Pb_Zr(-1)", "centre": "neutral", "energy_released_eV": {"HSE06": 2.06, "DD-r²SCAN": 2.38, "HISS": 2.24, "r²SCAN": 1.67}, "barrier_rests_on_an_extended_curve_in": "DD-r²SCAN", "Marcus's_barrier_eV": {"HSE06": 0.19, "DD-r²SCAN": 0.3, "HISS": 0.18, "r²SCAN": 0.11}, "emitted_light_eV": {"HSE06": 0.92, "DD-r²SCAN": 1.19, "HISS": 0.96, "r²SCAN": 0.66}, "its_width_at_0_K_eV": {"HSE06": 0.61, "DD-r²SCAN": 0.62, "HISS": 0.65}, "absorbed_light_that_frees_the_carrier_eV": {"HSE06": 3.19, "DD-r²SCAN": 3.56, "HISS": 3.52, "r²SCAN": 2.68}, "direct_multiphonon_cross_section_at_300_K_cm²": {"HSE06": 3e-16, "DD-r²SCAN": 2.5e-17, "HISS": 3.6e-16, "r²SCAN": 1.8e-15}, "its_range_among_the_hybrids_in_decades": 1.2, "in_HSE06": {"coupling_eV_per_u½Å": 0.048, "coupling_taken_at": "Pb_Zr(-1)", "Sommerfeld_factor_at_300_K": 1.0, "coefficient_at_300_K_cm³_per_s": 2e-09, "cross_section_cm²": {"150 K": 2.5e-16, "450 K": 4.7e-16}, "its_activation_energy_near_300_K_eV": 0.02}}, "hole_capture": {"reaction": "Pb_Zr(-1) + h⁺ → Pb_Zr(0)", "centre": "attractive", "energy_released_eV": {"HSE06": 3.23, "DD-r²SCAN": 3.63, "HISS": 3.89, "r²SCAN": 2.48}, "Marcus's_barrier_eV": {"HSE06": 0.97, "DD-r²SCAN": 1.26, "HISS": 1.33, "r²SCAN": 0.54}, "emitted_light_eV": {"HSE06": 2.1, "DD-r²SCAN": 2.45, "HISS": 2.62, "r²SCAN": 1.48}, "its_width_at_0_K_eV": {"HSE06": 0.59, "DD-r²SCAN": 0.6, "HISS": 0.62, "r²SCAN": 0.55}, "absorbed_light_that_frees_the_carrier_eV": {"HSE06": 4.37, "DD-r²SCAN": 4.82, "HISS": 5.18, "r²SCAN": 3.5}, "doubts_on_the_cross_section": "The coupling along the line is very weak, as it is where symmetry forbids it, so other vibrations, or a band just past the edge, may carry the capture. An attractive centre often captures much faster through its hydrogen-like states.", "direct_multiphonon_cross_section_at_300_K_cm²": {"HSE06": "under 1e-24", "DD-r²SCAN": "under 1e-24", "HISS": "under 1e-24", "r²SCAN": 2.2e-23}, "in_HSE06": {"coupling_eV_per_u½Å": 0.0002, "coupling_taken_at": "Pb_Zr(0)", "Sommerfeld_factor_at_300_K": 13.0}}, "agreement_between_methods": {"the_level_lies": {"in the gap's upper half": "HSE06, DD-r²SCAN, HISS and r²SCAN"}, "the_lower_barrier_on_the_curves_is": {"the electron's": "HSE06, DD-r²SCAN, HISS and r²SCAN"}, "the_electron's_capture_is": {"inverted": "HSE06, DD-r²SCAN, HISS and r²SCAN"}, "the_hole's_capture_is": {"inverted": "HSE06, DD-r²SCAN, HISS and r²SCAN"}, "range_of_λ_among_the_hybrids_as_percent_of_its_mean": 12}, "atoms_in_HSE06": {"orbital_that_takes_the_carrier": "By Löwdin's projections at x = 0.5 and one k-point, which can make like atoms differ, it has 40% on Pb1 (mostly s), 8% on O3 (mostly p), 7% on O1 (mostly p), 6% on O2 (mostly p) and 5% on O4 (mostly p), and 2% on the half of the atoms that is furthest from the defect.", "bonds_and_near_distances_that_change_most_Å_from_0_to_-1": ["O4–Pb1 2.205 → 2.383", "O3–Pb1 2.163 → 2.311", "O6–Pb1 2.303 → 2.426", "Zr1–O3 2.291 → 2.187", "O7–Pb1 2.380 → 2.477", "O5–Pb1 2.207 → 2.295"], "columns": "atom | place at x = 0, in Å from the defect's middle | move to x = 1, in Å | moments at x = 0 and 1, in μB | Bader charges likewise", "nearest_atoms": ["Pb1 | 0.00 0.00 0.00 | 0.03 0.01 -0.02 | 0.00 0.33 | 2.28 1.84", "O1 | 1.77 1.09 0.31 | 0.10 0.01 0.03 | 0.00 0.10 | -1.27 -1.28", "O2 | 1.17 -1.58 -0.78 | 0.02 -0.10 -0.01 | 0.00 0.09 | -1.27 -1.28", "O3 | -0.72 1.45 -1.43 | -0.06 0.10 -0.10 | 0.00 0.10 | -1.31 -1.33", "O4 | -1.60 -1.16 0.97 | -0.09 -0.07 0.09 | 0.00 0.07 | -1.33 -1.35", "O5 | 0.78 -0.72 1.94 | 0.02 -0.01 0.08 | 0.00 0.06 | -1.29 -1.30", "O6 | -1.16 1.57 1.23 | -0.08 0.07 0.04 | 0.00 0.05 | -1.34 -1.35", "O7 | -1.19 -1.13 -1.73 | -0.05 -0.05 -0.06 | 0.00 0.05 | -1.35 -1.36", "Zr1 | 0.42 3.02 -2.65 | -0.02 -0.01 0.00 | 0.00 0.01 | 2.73 2.73"]}, "curves_in_HSE06": {"columns": "x | Q in u½Å | the cell's energy in eV above its own minimum, of Pb_Zr(0) | of Pb_Zr(-1). Brackets mark a point that the curve leaves out, as one charge's electrons are changing their state there or before it, and a dash one that wasn't obtained.", "points": ["-1.48 | -2.49 | 2.625 | –", "-1.12 | -1.88 | 1.421 | –", "-0.76 | -1.28 | 0.619 | (2.598)", "-0.39 | -0.65 | 0.155 | 1.678", "0.00 | 0.00 | 0.000 | 0.871", "0.25 | 0.42 | 0.059 | 0.485", "0.50 | 0.84 | 0.228 | 0.213", "0.75 | 1.26 | 0.497 | 0.052", "1.00 | 1.69 | 0.857 | 0.000", "1.41 | 2.37 | 1.612 | 0.132", "1.87 | 3.15 | 2.689 | 0.585", "2.37 | 3.99 | 4.026 | 1.380", "2.92 | 4.91 | (5.611) | 2.573"]}, "host_crystal": {"primitive_cell_Å": ["5.1534 0.0000 -0.0098", "0.0000 5.2249 0.0000", "-0.8617 0.0000 5.2606"], "supercell_matrix": [[-1, -2, -1], [1, -2, 1], [-2, 1, 1]], "nearest_image_Å": 12.5, "means_over_directions_in_r²SCAN": {"optical_permittivity": 4.86, "static_permittivity": 20.1, "mean_longitudinal_optical_phonon_meV": 87}, "masses_of_one_band_and_valley_in_HSE06": {"electron": {"density_of_states": 3.1, "harmonic_mean": 1.4}, "hole": {"density_of_states": 3.3, "harmonic_mean": 2.6}}}, "notes_on_the_results": {"notes_with_values_in_HSE06_unless_they_name_another_method": ["Pb_Zr(-1) is never the lowest charge (a negative U), by at least 0.18 eV: 0 and -2 are equal at 3.05 eV from the valence band's edge."]}, "run_times": ["HSE06 relaxation and search for lower electronic states in our DFT code, 3 runs (144 atoms): 22 to 27 s each on one H100.", "HSE06 in our DFT code: both charges' relaxations, the points of both curves, and the searches for lower electronic states (144 atoms): 172 s on one H100.", "HSE06 relaxation of the perfect supercell, and band edges in the primitive cell, in our DFT code (144 atoms): 16 s on one H200.", "HSE06 electron–phonon couplings with the band edges in our DFT code (144 atoms): 127 s on one H100.", "DD-r²SCAN in our DFT code: both charges' relaxations, the points of both curves, and the searches for lower electronic states (144 atoms): 201 s on one H100.", "DD-r²SCAN relaxation of the perfect supercell, and band edges in the primitive cell, in our DFT code (144 atoms): 24 s on one H200.", "HISS in our DFT code: both charges' relaxations, the points of both curves, and the searches for lower electronic states (144 atoms): 280 s on one H100.", "HISS relaxation of the perfect supercell, and band edges in the primitive cell, in our DFT code (144 atoms): 33 s on one H200.", "r²SCAN in our DFT code: both charges' relaxations, the points of both curves, and the searches for lower electronic states (144 atoms): 701 s on 32 vCPUs (AMD EPYC 9755).", "r²SCAN relaxation of the perfect supercell, and band edges in the primitive cell, in our DFT code (144 atoms): 12 s on 32 vCPUs (AMD EPYC)."]}